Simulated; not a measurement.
{"material": "amorphous Si₅₅B₄₅ oxynitride with 55% N", "family": "silicate glasses and oxynitrides", "design": {"base": "Si", "second": "B", "second_percent": 45, "third": null, "third_percent": 0, "fourth": null, "fourth_percent": 0, "nitrogen": 55}, "nominal_atomic_percent": {"B": 18.81, "N": 32.01, "O": 26.19, "Si": 22.99}, "method": "One cell of this glass, which learned potentials quenched from the melt and DFT then relaxed. One cell's values scatter about the glass's. Springs kept the hot anions from pairing. So fast a quench leaves more disorder than a real glass has, and the composition may really crystallise or unmix. VASP then calculated the cells in r²SCAN+rVV10 at one k-point, without spin. A cell counts as relaxed if no force is over 0.15 eV/Å. A learned potential proposes how the ions follow a strain or a field, and directions in which it slides are pinned. That can leave one cell's modulus a fifth too high. The moduli are Voigt's averages, an upper bound. Neighbours are counted within 1.32 times the cation's usual distance to its three nearest anions, and their means are over the cations. The mean bond length averages each kind of bond's median. The formation energy is from the elements' crystals and molecules, whose runs had their own cutoff and k-meshes, with no correction. The electrons' responses are plain r²SCAN's. The spectrum is of independent electrons on a finer mesh, with the empty bands raised by HSE06's shift. Tauc's line is fitted where α is 30,000 to 200,000 per cm, and no gap is given where it ends well below the cells' lowest transitions. The index is at 633 nm, from ε∞ in a finite field, with that spectrum's dispersion.", "check_against_measurements": {"summary": "Against measurements on dense films and bulk glasses of oxides and oxynitrides, this method's mean error, and its root-mean-square error in a change, were: density 1% low and 5% (45 cases); Young's modulus 18% low and 21% (29 cases); index 1% high and 3% (34 cases); dielectric constant κ 3% low and 37% (76 cases); Tauc gap 13% low and 23% (31 cases, and 1 with no value). Over amorphous materials of all sorts, they were 1% high and 2% for 50 bond lengths, and 1% high and 13% for 53 coordination numbers. No formation energy or thermal conductivity was compared.", "properties": {"density": {"bar": "met", "least_change_taken_as_resolved": "12%"}, "Young's modulus": {"bar": "missed, with an error in a change of 21% (23% among films), against a bar of 11% and 64% for predicting no change", "least_change_taken_as_resolved": "26%"}, "refractive index": {"bar": "missed, with an error in a change of 4.1% among films, against a bar of 3.5% and 19% for predicting no change", "least_change_taken_as_resolved": "7%"}, "dielectric constant κ": {"bar": "missed, with an error in a change of 37% (45% among films), against a bar of 15% and 90% for predicting no change", "least_change_taken_as_resolved": "57%"}, "Tauc gap": {"bar": "missed, with an error in a change of 23%, against a bar of 9% and 39% for predicting no change", "least_change_taken_as_resolved": "26%"}, "mean bond length": {"bar": "missed, with an error in a change of 2.7% among films, against a bar of 2% and 22% for predicting no change", "least_change_taken_as_resolved": "4%"}, "mean coordination number": {"bar": "missed, with an error in a change of 13% (15% among films), against a bar of 10% and 69% for predicting no change", "least_change_taken_as_resolved": "17%"}}}, "caution": "Some of these results are doubtful; see the notes after them.", "atoms_in_the_cell": {"B": 19, "N": 31, "O": 26, "Si": 22}, "density_g_per_cm3": 2.285, "youngs_modulus_gpa": 111.401, "mean_coordination": 3.537, "mean_bond_length_angstrom": 1.593, "formation_energy_ev_per_atom": -1.712, "static_dielectric_constant": 5.118, "refractive_index": 1.7, "tauc_gap_ev": 4.585, "bulk_modulus_gpa": 72.38, "shear_modulus_gpa": 44.794, "electronic_dielectric_constant": 2.826, "hse06_gap_between_levels_at_gamma_ev": 4.718, "failures": [], "structure_from_the_learned_potential": {"cubic_cell_side_angstrom": 10.654, "positions_angstrom": {"B": [[7.18, 0.983, 8.332], [7.905, 1.525, 0.106], [1.341, 9.688, 0.299], [0.934, 7.844, 4.838], [8.797, 5.376, 4.914], [3.957, 6.07, 1.174], [6.428, 7.284, 7.059], [6.753, 2.21, 6.166], [1.365, 3.385, 1.05], [3.097, 8.054, 0.026], [5.255, 2.756, 4.441], [6.122, 7.961, 4.631], [0.18, 3.155, 9.328], [1.94, 3.196, 7.219], [0.035, 1.327, 0.189], [9.129, 10.18, 3.813], [7.281, 1.247, 4.117], [6.025, 1.862, 2.151], [6.5, 7.361, 9.586]], "N": [[0.169, 1.646, 5.218], [8.82, 6.767, 4.471], [10.446, 10.283, 3.108], [4.84, 5.003, 1.204], [6.275, 7.123, 0.163], [7.178, 4.08, 8.008], [5.824, 3.286, 5.693], [3.236, 7.124, 1.066], [9.642, 3.943, 9.193], [0.435, 8.652, 0.766], [9.877, 2.184, 2.952], [9.33, 8.395, 7.149], [2.764, 3.257, 1.129], [7.303, 1.81, 9.498], [0.51, 2.738, 0.051], [0.999, 2.568, 8.152], [8.064, 5.027, 6.077], [3.838, 2.995, 4.125], [7.258, 1.825, 1.387], [6.919, 7.74, 8.338], [9.118, 7.982, 1.998], [7.297, 4.524, 10.613], [7.877, 1.798, 5.302], [5.565, 6.112, 6.854], [4.734, 2.101, 1.635], [8.07, 0.312, 3.333], [6.842, 8.049, 5.903], [1.518, 4.07, 6.107], [6.084, 1.839, 3.618], [9.491, 4.263, 4.276], [9.261, 1.023, 0.441]], "O": [[3.627, 5.342, 5.318], [8.895, 8.817, 9.853], [1.878, 6.073, 7.918], [1.285, 8.66, 8.117], [0.907, 7.856, 3.478], [9.481, 2.86, 6.791], [4.832, 7.538, 4.604], [9.47, 6.376, 10.406], [7.243, 5.904, 2.345], [0.845, 9.014, 5.571], [2.001, 1.372, 2.999], [10.587, 0.149, 7.432], [5.014, 3.347, 9.759], [2.646, 9.369, 0.139], [6.787, 8.2, 3.466], [8.984, 9.367, 4.847], [9.302, 4.473, 1.458], [10.128, 5.45, 7.263], [7.671, 10.378, 8.203], [3.254, 2.876, 6.919], [1.027, 6.646, 5.465], [0.989, 0.359, 0.145], [3.412, 7.695, 9.365], [6.452, 1.517, 7.282], [3.406, 7.745, 6.725], [0.954, 4.033, 2.231]], "Si": [[6.634, 3.436, 9.456], [3.273, 2.374, 2.578], [8.898, 4.35, 7.542], [4.288, 6.682, 5.877], [6.441, 5.644, 0.939], [0.196, 9.227, 7.055], [7.998, 7.195, 2.992], [8.996, 4.809, 10.561], [9.596, 7.898, 0.334], [6.482, 4.666, 6.563], [8.723, 1.244, 2.065], [0.509, 1.121, 3.604], [10.071, 3.885, 2.709], [0.099, 1.688, 6.955], [3.136, 3.814, 5.503], [0.94, 5.569, 6.669], [2.498, 7.566, 8.063], [4.353, 3.419, 0.589], [8.243, 8.889, 8.387], [8.54, 8.044, 5.636], [0.01, 8.701, 2.425], [9.363, 2.655, 5.022]]}}, "structure_relaxed_by_dft": {"cubic_cell_side_angstrom": 10.673, "positions_angstrom": {"B": [[7.199, 0.983, 8.357], [7.911, 1.549, 0.114], [1.361, 9.709, 0.306], [0.94, 7.87, 4.856], [8.814, 5.384, 4.923], [3.968, 6.092, 1.185], [6.443, 7.289, 7.077], [6.799, 2.216, 6.166], [1.373, 3.401, 1.042], [3.09, 8.048, 0.046], [5.26, 2.745, 4.447], [6.136, 7.973, 4.649], [0.186, 3.175, 9.336], [1.948, 3.206, 7.218], [0.042, 1.334, 0.198], [9.146, 10.194, 3.811], [7.285, 1.226, 4.109], [6.016, 1.857, 2.167], [6.513, 7.368, 9.614]], "N": [[0.192, 1.658, 5.232], [8.833, 6.776, 4.491], [10.473, 10.309, 3.117], [4.865, 5.033, 1.204], [6.292, 7.163, 0.182], [7.186, 4.076, 8.012], [5.847, 3.278, 5.69], [3.234, 7.146, 1.109], [9.658, 3.948, 9.2], [0.444, 8.679, 0.776], [9.874, 2.189, 2.997], [9.337, 8.43, 7.164], [2.773, 3.303, 1.113], [7.309, 1.819, 9.52], [0.516, 2.752, 0.046], [1.001, 2.585, 8.147], [8.065, 5.016, 6.072], [3.84, 3.011, 4.126], [7.258, 1.837, 1.404], [6.943, 7.731, 8.36], [9.15, 7.992, 2.012], [7.314, 4.552, 10.618], [7.898, 1.808, 5.266], [5.574, 6.123, 6.86], [4.734, 2.133, 1.647], [8.079, 0.293, 3.324], [6.852, 8.059, 5.923], [1.528, 4.086, 6.101], [6.061, 1.791, 3.632], [9.528, 4.28, 4.288], [9.278, 1.061, 0.446]], "O": [[3.641, 5.36, 5.31], [8.927, 8.814, 9.88], [1.849, 6.072, 7.931], [1.273, 8.668, 8.138], [0.924, 7.885, 3.491], [9.484, 2.847, 6.792], [4.837, 7.568, 4.625], [9.513, 6.378, 10.448], [7.285, 5.92, 2.337], [0.848, 9.041, 5.594], [1.994, 1.409, 2.984], [10.591, 0.157, 7.445], [5.029, 3.365, 9.78], [2.661, 9.38, 0.138], [6.808, 8.205, 3.48], [9.008, 9.359, 4.83], [9.317, 4.44, 1.448], [10.13, 5.439, 7.245], [7.665, 10.38, 8.272], [3.277, 2.896, 6.924], [1.017, 6.671, 5.484], [1.002, 0.369, 0.18], [3.376, 7.661, 9.403], [6.514, 1.504, 7.275], [3.399, 7.745, 6.753], [0.954, 4.02, 2.244]], "Si": [[6.647, 3.448, 9.472], [3.267, 2.419, 2.578], [8.903, 4.336, 7.539], [4.291, 6.697, 5.891], [6.466, 5.671, 0.935], [0.189, 9.252, 7.076], [8.026, 7.208, 3.007], [9.019, 4.812, 10.573], [9.633, 7.906, 0.348], [6.483, 4.67, 6.569], [8.728, 1.247, 2.07], [0.512, 1.127, 3.616], [10.087, 3.891, 2.717], [0.091, 1.701, 6.962], [3.147, 3.834, 5.506], [0.928, 5.571, 6.664], [2.481, 7.562, 8.087], [4.369, 3.446, 0.591], [8.253, 8.895, 8.421], [8.547, 8.064, 5.653], [0.023, 8.724, 2.437], [9.39, 2.643, 4.989]]}}, "notes_on_the_results": {"known_limit": "Over the 6 cells of amorphous Si₅₅B₄₅ oxynitride with 55% N, 16 of the 115 B atoms have only two neighbours. The learned potential's fast quench often leaves such atoms, so boron's coordination here, and the properties that depend on it, needn't be a real glass's."}, "run_times": ["melt and quench on the learned potential PET-MAD-S 1.6 (with VASP's single points, to correct its pressure), 6 runs (98 to 105 atoms): 2,817 to 6,880 s each on 4 vCPUs (AMD EPYC, Intel Xeon).", "r²SCAN+rVV10 relaxation in VASP, 6 runs (98 to 105 atoms): 265 to 497 s each on 16 vCPUs (AMD EPYC).", "r²SCAN response to a field in VASP, 4 runs (98 to 103 atoms): 1,082 to 2,318 s each on 16 vCPUs (AMD EPYC).", "r²SCAN+rVV10 force constants in VASP, 4 runs (98 to 103 atoms): 363 to 1,189 s each on 16 vCPUs (AMD EPYC).", "r²SCAN+rVV10 elastic constants in VASP, 6 runs (98 to 105 atoms): 460 to 889 s each on 16 vCPUs (AMD EPYC, Intel Xeon).", "HSE06 levels in VASP, 4 runs (98 to 103 atoms): 104 to 277 s each on 16 vCPUs (AMD EPYC).", "r²SCAN optical spectrum in VASP, 4 runs (98 to 103 atoms): 416 to 762 s each on 16 vCPUs (AMD EPYC, Intel Xeon)."]}